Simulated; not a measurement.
{"formula": "C6H4BO2Cl", "space_group": "C2/c", "property": "effective masses", "method": {"name": "r²SCAN+rVV10 without spin–orbit coupling or phonons, as the bare bands' conductivity masses, averaged over each edge's carriers at 300 K", "program": "The DFT code and BoltzTraP2 26.3.1", "known_error": "We have no test on crystals of molecules, whose masses depend strongly on the functional, and whose real carriers often hop as small polarons."}, "notes": ["A carrier's mass is the harmonic mean over directions.", "The distance to the next band is the least at one k-point, among the states within 0.1 eV of the edge.", "Coordinates of k are in the reciprocal axes of the conventional cell.", "The remaining notes are on the crystal's structure and ground state.", "In a crystal of molecules, the gap in r²SCAN+rVV10 was typically 35 to 45% narrower than by G₀W₀ in our tests."], "structure": {"cell": {"a": 10.422, "b": 9.688, "c": 6.993, "beta": 119.85}, "sites": [["C", "8f", 0.0714, 0.0145, 0.2661], ["C", "8f", 0.0712, 0.2287, 0.7645], ["C", "8f", 0.1462, 0.1057, 0.7811], ["H", "8f", 0.1267, 0.3253, 0.7758], ["H", "8f", 0.2568, 0.105, 0.804], ["B", "4e", 0, 0.2273, 0.25], ["O", "8f", 0.1185, 0.149, 0.2778], ["Cl", "4e", 0, 0.407, 0.25]], "relaxed_in": "r²SCAN+rVV10", "starting_structure": "a measured one from the Crystallography Open Database"}, "values": {"electron_mass_mₑ": 2.0, "electron_masses_by_direction_mₑ": {"along b": 1.3, "at 21° from [101]": 1.6, "at 4° from [10−1]": 8.6}, "electron_density_of_states_mass_mₑ": 3.6, "effective_density_of_conduction_states_at_300_K_per_cm3": 1.7e+20, "conduction_bottom_at": "near k = (0.47, 0, −0.33)", "distance_to_the_next_conduction_band_eV": 0.06, "hole_mass_mₑ": 2.9, "hole_masses_by_direction_mₑ": {"along c": 1.1, "along b": 12, "normal to the bc plane": 32}, "hole_density_of_states_mass_mₑ": 5.5, "effective_density_of_valence_states_at_300_K_per_cm3": 3.3e+20, "valence_top_at": "Γ", "distance_to_the_next_valence_band_eV": 0.7}, "ground_state": {"method": "r²SCAN+rVV10", "program": "dft", "energy_above_hull_meV_per_atom": 235, "magnetic_order": "none"}, "notes_on_the_results": {"notes": ["The remaining notes are on the crystal's structure and ground state.", "Its volume ends 6% smaller than in the measured structure from which it began. The calculation leaves out thermal and zero-point expansion."]}, "run_times": {"this_property": ["r²SCAN+rVV10 single point with band energies, 6 runs (28 atoms, 36 k-points): from 5 s (bands at 12 k-points) to 17 s (bands at 320 k-points) on 16 vCPUs (AMD EPYC), summing to 64 s.", "r²SCAN+rVV10 single point with band energies (28 atoms, 36 k-points, bands at 1 k-point): 11 s on 4 vCPUs (Intel Xeon).", "BoltzTraP2, band interpolation and Boltzmann transport (28 atoms, 4 bands, 567 irreducible k-points): 19 s on 4 vCPUs (AMD EPYC).", "Together these used 19 vCPU-minutes."]}}